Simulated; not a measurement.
{"formula": "Ni6SbAs", "space_group": "P4/mmm", "property": "Bader charges", "method": {"name": "r²SCAN, with Bader's analysis of the density", "program": "our DFT code", "known_error": "In our tests on over 100 crystals, our DFT code's and VASP's mean charges of an element differed by 0.01 e in the median, and by about 0.3 e at most, in perchlorates, where our DFT code's match a calculation with all the electrons."}, "notes": ["Sites are numbered by element in the order of the structure's list, and are given only where an element's atoms differ by 0.05 e or more.", "A Bader charge is not an oxidation state: in a salt it's usually smaller, and in an alloy it also counts how the atoms share the space.", "Our own script averages the atoms' charges, and gives any maximum of the density on a bond between two like atoms of a non-metal or metalloid to those atoms.", "Electrons between the atoms, as in an electride, count as an atom's unless the density has a maximum there.", "The values leave out spin–orbit coupling."], "caution": "The crystal's structure or ground state is in some doubt; see the notes after the results.", "structure": {"cell": {"a": 3.639, "c": 7.213}, "sites": [["Ni", "1a", 0, 0, 0], ["Ni", "1b", 0, 0, 0.5], ["Ni", "4i", 0, 0.5, 0.2618], ["Sb", "1c", 0.5, 0.5, 0], ["As", "1d", 0.5, 0.5, 0.5]], "relaxed_in": "r²SCAN", "starting_structure": "a calculated one from the Alexandria database"}, "values": {"mean_charges_e": {"Ni": -0.02, "Sb": 0.31, "As": -0.2}, "charges_of_unlike_sites_e": {"Ni1": -0.11, "Ni2": 0.05, "Ni3": -0.02}, "mean_basin_volumes_Å3": {"Ni": 10.9, "Sb": 16.1, "As": 14.3}}, "ground_state": {"method": "r²SCAN", "program": "our DFT code", "energy_above_hull_meV_per_atom": 68, "magnetic_order": "ferromagnetic", "kind_of_order_is_decided_in_this_method": false}, "notes_on_the_results": {"notes": ["The remaining notes are on the crystal's structure and ground state.", "The magnetic order is undecided, since the lowest states are too close to rank with confidence. DFT often gives a metal weak moments that the real one lacks, so this one's may not be real."]}, "run_times": {"this_property": ["Our DFT code, r²SCAN single point with Bader charges (8 atoms, 968 k-points, spin-polarised): 5.3 min on 4 vCPUs (Intel Xeon)."]}}